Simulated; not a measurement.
{"formula": "GdCd4O(BO3)3", "space_group": "Cm", "property": "relaxed structure and ground state", "method": {"name": "BEEF-vdW", "program": "VASP 6.6.1", "in_general": "The crystal is relaxed with density functional theory in VASP, a plane-wave PAW code, using BEEF-vdW, a nonlocal van der Waals functional that was trained on molecules, solids and surfaces, with spin. DFT starts from a learned potential's guess (PET-MAD or PET-OMat) where that lies near the starting structure, and from the starting structure too where the guess goes far. A few collinear magnetic orders are tried wherever a moment survives, and the relaxation keeps the starting symmetry unless such an order lowers it. All this is at 0 K, for perfectly ordered crystals, without zero-point energy, spin–orbit coupling or a Hubbard U. VASP gives the energies, forces and stresses, and our own optimiser moves the atoms and the cell, with the stress corrected for the finite cutoff."}, "caution": "Some of these results are doubtful; see the notes after them.", "values": {"volume_Å3_per_atom": 12.61, "density_g_per_cm3": 5.85, "formation_energy_eV_per_atom": -2.036, "band_gap_eV": 2.05, "least_direct_gap_eV": 2.14, "magnetic_order": "ferromagnetic", "net_spin_moment_μB_per_formula_unit": 7.0, "largest_atomic_spin_moment_μB": 6.81}, "structure": {"cell": {"a": 8.055, "b": 16.006, "c": 3.579, "beta": 100.31}, "sites": [["Gd", "2a", 0.0041, 0, -0.001], ["Cd", "4b", 0.145, 0.3874, 0.3333], ["Cd", "4b", 0.2682, 0.1834, 0.6423], ["B", "2a", 0.3754, 0, 0.7068], ["B", "4b", 0.4564, 0.3029, 0.0892], ["O", "2a", 0.202, 0, 0.5929], ["O", "2a", 0.8256, 0, 0.4235], ["O", "4b", 0.0934, 0.1437, 0.0801], ["O", "4b", 0.2977, 0.3244, 0.894], ["O", "4b", 0.461, 0.0755, 0.7633], ["O", "4b", 0.4776, 0.231, 0.3044]], "relaxed_in": "BEEF-vdW", "starting_structure": "a measured one from the Crystallography Open Database", "before_relaxation": {"space_group": "Cm", "cell": {"a": 7.992, "b": 15.777, "c": 3.494, "beta": 100.22}, "sites": [["Gd", "2a", 0, 0, 0], ["Cd", "4b", 0.1487, 0.3878, 0.3389], ["Cd", "4b", 0.2664, 0.1782, 0.6449], ["B", "2a", 0.3818, 0, 0.7086], ["B", "4b", 0.4558, 0.3014, 0.0906], ["O", "2a", 0.2108, 0, 0.5966], ["O", "2a", 0.8248, 0, 0.4146], ["O", "4b", 0.094, 0.1472, 0.0786], ["O", "4b", 0.2939, 0.3209, 0.8846], ["O", "4b", 0.4627, 0.0771, 0.7616], ["O", "4b", 0.4752, 0.2303, 0.2996]]}}, "measured": ["Measured at an unlisted temperature: a = 7.992 Å, b = 15.777 Å, c = 3.494 Å and β = 100.22° (Zou et al., Journal of Materials Chemistry, 2012; COD 7208618). The relaxed volume is 4.7% larger. In the measured cell, the relaxed fractional coordinates put every atom within 0.09 Å of its measured place."], "notes_on_the_results": {"notes": ["Relaxed GdCd₄O(BO₃)₃: space group Cm, 18 atoms in the primitive cell, 12.61 Å³ per atom, 5.85 g/cm³", "Neighbours: Gd has 6 O at 2.27 to 2.42 Å [GdO₆ octahedron, angles 76 to 104°; 2 more O at 3.25 Å]. Cd1 has 6 O at 2.30 to 2.40 Å [CdO₆ octahedron, angles 79 to 102°]. Cd2 has 7 O (5 at 2.31 to 2.43 and 2 at 2.76 to 2.79 Å) [1 more O at 2.98 Å]. B1 and B2 have 3 O at 1.38 to 1.40 Å. O1 has 1 B at 1.38 Å and 2 Gd at 2.34 and 2.42 Å. O2 has 2 Gd at 2.27 and 2.29 Å and 2 Cd at 2.30 Å. O3 has 1 B at 1.40 Å, 2 Cd at 2.33 and 2.37 Å and 1 Gd at 2.41 Å. O4 and O5 have 1 B at 1.39 Å and 3 Cd at 2.31 to 2.43 Å. O6 has 1 B at 1.38 Å and 4 Cd (2 at 2.32 to 2.37 and 2 at 2.76 to 2.79 Å). The shortest Cd–B distance is 2.77 Å, Cd–Cd 3.53 Å, Gd–Gd 3.58 Å and Gd–Cd 3.78 Å.", "Formation energy: −2.036 eV per atom, from hcp Gd (space group P6_3/mmc, antiferromagnetic in BEEF-vdW, unlike the real metal), hcp Cd (space group P6_3/mmc), α-rhombohedral B (space group R-3m) and O₂ molecules.", "Magnetism: undecided, since the lowest states are too close to rank with confidence. One has opposed spins and no net moment, and the results here are for another, which is ferromagnetic, with a net moment of 7.00 μB per formula unit (μ₀M = 0.359 T). The moments within atomic spheres, whose radii are about 0.4 of each atom's shortest bond and so grow with it, are Gd 6.81 μB.", "No state is clearly lower than this one, of those found from seven collinear starts. On the structure relaxed from parallel spins, rougher runs with fewer k-points give the states these energies in meV per Gd, by the share of Gd–Gd pairs that are opposed: half at 3.58 Å, all at 8.05 Å and half at 8.96 Å, −7.7; all at 3.58 Å, all at 8.05 Å and half at 8.96 Å, −4.1; all at 3.58 Å, none at 8.05 Å and none at 8.96 Å, −3.4; none at 3.58 Å, all at 8.05 Å and half at 8.96 Å, −2.8; parallel, 0. With the full k-points, and relaxed only where that promised a gain, the best other state lies 3.2 meV per Gd lower. That is within these runs' error, and here parallel spins are shown. The list leaves out further states, from −1.8 up.", "By our own fit to the orders' energies, the couplings compete. So a non-collinear order, which this search leaves out, is likely to be lower.", "Band gap (BEEF-vdW): 2.05 eV, from the top of the valence bands at the zone-boundary point k = (0, 1, 0) in the minority spin to the bottom of the conduction bands at Γ in the other. The least direct gap within one spin is 2.14 eV, at Γ. Here k is in the reciprocal axes of the conventional cell."]}, "run_times": {"this_calculation": ["VASP, BEEF-vdW single point, 16 runs (spin-polarised): from 77 s (18 atoms, 20 k-points, light settings) to 74 min (72 atoms, 36 k-points) on 32 vCPUs (AMD EPYC), summing to 3.5 h.", "The learned potential PET-OMat, finite-difference Hessian to precondition DFT's relaxation (18 atoms): 13 s on 4 vCPUs (AMD EPYC).", "VASP, BEEF-vdW relaxation (18 atoms, 20 k-points, spin-polarised, 3 steps): 5.2 min on 32 vCPUs (AMD EPYC).", "VASP, BEEF-vdW single point with band energies (18 atoms, 144 k-points, bands at 104 k-points, spin-polarised): 9.3 min on 32 vCPUs (AMD EPYC).", "Together these used 121 vCPU-hours."]}}